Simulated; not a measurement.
{"material": "Sr₀.₅Pb₀.₅SnO₃/Sr₀.₅Ca₀.₅Hf₀.₂₅Ti₀.₇₅O₃ on NdScO₃(001)", "family": "junctions of perovskite oxides", "design": {"substrate": "NdScO3", "face": "001", "first": "Sr0.5Pb0.5SnO3", "second": "Sr0.5Ca0.5Hf0.25Ti0.75O3"}, "junction": "Sr₀.₅Pb₀.₅SnO₃/Sr₀.₅Ca₀.₅Hf₀.₂₅Ti₀.₇₅O₃ on NdScO₃(001)", "structure": "perovskite", "substrate": "NdScO₃", "face": "(001)", "method": {"program": "dft", "version": "0.2.0 for most permittivities and relaxations of superlattices", "settings": "PAW at 520 eV. Each layer is relaxed in r²SCAN as a strained bulk crystal. Its band edges are those of a dielectric-dependent hybrid, which is PBE0 with its share of exact exchange set once to the inverse of the layer's electronic permittivity in r²SCAN. r²SCAN adds the shifts from a finer k-mesh and from spin–orbit coupling. The potentials at the atoms of an r²SCAN superlattice line up the two layers, whose middles are held while the interfaces relax, and the barriers are the mean of its two interfaces'."}, "check_against_measurements": {"summary": "The barrier for holes was compared with five measured junctions (Schafranek et al., 2011; Treske et al., 2015; Baniecki et al., 2017; Kim et al., 2019; Hoffmann et al., 2026), which are too few for a verdict. Two of the five are photoemission values that their authors think 0.3 and 0.4 eV too small, and two more junctions were left out since laboratories disagree. Its mean error was 0.58 eV in a value, more than the measured values' mean size of 0.34 eV, and 0.43 eV in a change between two junctions, which beats predicting no change (0.73 eV) only through one of the five. Two barriers calculated as 1.1 eV were measured as 0.16 and 0.30 eV, and one calculated as −0.54 eV as 0.15 eV. HSE06, which hadn't been chosen beforehand, did better on the same five, with 0.37 eV in a value and 0.16 eV in a change. The barrier for electrons did worse than predicting no change, with a mean error of 1.2 eV on six junctions, whose values were derived from valence offsets and gaps, or from tunnelling fits that their authors call underestimates (Kim et al., 2017 and 2019; Cho et al., 2021). Alloys and the gaps are unchecked.", "properties": {"barrier for holes": {"bar": "missed, with too few cases, an error in a change of 0.43 eV, against a bar of 0.35 and 0.73 for predicting no change, and an error in a value of 0.58 eV, against a bar of 0.17", "least_change_taken_as_resolved": "0.75 eV"}}, "failed": {"barrier for electrons": "an error in a change of 0.83 eV, against a bar of 0.13 and 0.27 for predicting no change"}}, "warnings": "An alloy is one small ordered cell, the interfaces are undoped, and the atoms don't vibrate. Whether a layer could be grown, or would relax its strain, separate or take another structure, is untested. Each bulk layer keeps a centre of inversion, so a ferroelectric is calculated unpolarised. The superlattice's free planes can polarise. In five junctions with a titanate, barring their moves in the plane changed the r²SCAN line-up by up to 0.05 eV. Relaxed in the DFT code's r²SCAN, eleven alloys' lattice constants lay from 0.1% below to 0.8% above the interpolated ones, so an alloy's strains can be out by that much. Two B cations in equal amounts are in rock-salt order, whose gap may be far from a random alloy's. The layers share an AO plane at one interface and a BO₂ plane at the other, and the barriers are the mean of the two. Those planes leave no charge even where the cations' valences differ, so any electron gas is left out.", "definitions": "The barrier for electrons is the second layer's conduction edge less the first's, and that for holes is the first's valence edge less the second's. Of the four methods, the last is the result, and the only one that the check against measurements speaks of. The substrate only sets the lattice in the plane. Strain is positive under tension, against a lattice that in an alloy is interpolated linearly between calculated ones.", "barriers_from_the_first_layer_into_the_second_eV": {"r²SCAN": {"electrons": -0.266, "holes": 0.471}, "HSE06": {"electrons": 0.039, "holes": 0.64}, "dielectric-dependent hybrid": {"electrons": -0.034, "holes": 0.508}, "that hybrid with spin–orbit coupling": {"electrons": -0.024, "holes": 0.518}}, "calculated_alignment": "between straddling and staggered, as one barrier is under 0.1 eV", "layers": [{"material": "Sr₀.₅Pb₀.₅SnO₃", "is_an_ordered_model_of_an_alloy": true, "strains_along_the_cell_vectors_in_the_plane_percent": [-1.01, -1.01], "principal_strains_in_the_plane_percent": [-1.01, -1.01], "strain_along_the_growth_percent": 0.98, "mean_bonds_A": {"Sn–O": 2.058}, "mean_B_O_B_angles_degrees": {"in the plane": 157.8, "across the plane": 160.8}, "electronic_permittivity_r2scan": 4.72, "share_of_exact_exchange": 0.212, "orbitals_of_the_edges_r2scan": {"valence": {"O 2s": 0.006, "O 2p": 0.736, "Sn 5p": 0.01, "Pb 6s": 0.244}, "conduction": {"O 2s": 0.149, "O 2p": 0.256, "Sn 5s": 0.533, "Sr 5s": 0.016, "Pb 6s": 0.042}}, "gap_eV": {"r²SCAN": 2.309, "HSE06": 2.96, "dielectric-dependent hybrid": 3.365, "that hybrid with spin–orbit coupling": 3.345}, "structure_before_relaxing_A": {"symbols": ["O", "O", "O", "O", "O", "O", "O", "O", "O", "O", "O", "O", "Sn", "Sn", "Sn", "Sn", "Sr", "Pb", "Sr", "Pb"], "cell": [[5.683, 0.0, 0.0], [0.0, 5.683, 0.0], [0.0, 0.0, 8.168616]], "positions": [[1.278675, 1.562825, -0.204215], [4.120175, 1.278675, 0.204215], [1.562825, 4.404325, -0.204215], [4.404325, 4.120175, 0.204215], [0.28415, 0.0, 2.042154], [2.55735, 2.8415, 2.042154], [1.278675, 1.562825, 4.288523], [4.120175, 1.278675, 3.880093], [1.562825, 4.404325, 4.288523], [4.404325, 4.120175, 3.880093], [-0.28415, 0.0, 6.126462], [3.12565, 2.8415, 6.126462], [0.0, 0.0, 0.0], [2.8415, 2.8415, 0.0], [0.0, 0.0, 4.084308], [2.8415, 2.8415, 4.084308], [2.8415, 0.0, 2.042154], [0.0, 2.8415, 2.042154], [2.8415, 0.0, 6.126462], [0.0, 2.8415, 6.126462]]}, "structure_after_relaxing_A": {"symbols": ["O", "O", "O", "O", "O", "O", "O", "O", "O", "O", "O", "O", "Sn", "Sn", "Sn", "Sn", "Sr", "Pb", "Sr", "Pb"], "cell": [[5.683, 0.0, 0.0], [0.0, 5.683, 0.0], [0.0, 0.0, 8.19832]], "positions": [[1.233062, 1.607576, 7.902158], [4.028214, 1.190723, 0.214645], [1.654786, 4.492277, 7.983675], [4.449938, 4.075424, 0.296162], [0.338861, 0.074648, 2.04958], [2.495838, 2.86623, 2.04958], [1.233062, 1.607576, 4.395323], [4.028214, 1.190723, 3.884515], [1.654786, 4.492277, 4.313805], [4.449938, 4.075424, 3.802998], [5.344139, -0.074648, 6.14874], [3.187162, 2.81677, 6.14874], [0.0, -0.0, -0.0], [2.8415, 2.8415, -0.0], [0.0, -0.0, 4.09916], [2.8415, 2.8415, 4.09916], [2.871354, -0.134872, 2.04958], [-0.008557, 2.735797, 2.04958], [2.811646, 0.134872, 6.14874], [0.008557, 2.947203, 6.14874]]}}, {"material": "Sr₀.₅Ca₀.₅Hf₀.₂₅Ti₀.₇₅O₃", "is_an_ordered_model_of_an_alloy": true, "strains_along_the_cell_vectors_in_the_plane_percent": [2.88, 2.88], "principal_strains_in_the_plane_percent": [2.88, 2.88], "strain_along_the_growth_percent": -1.44, "mean_bonds_A": {"Hf–O": 2.078, "Ti–O": 1.992}, "mean_B_O_B_angles_degrees": {"in the plane": 161.4, "across the plane": 156.6}, "electronic_permittivity_r2scan": 5.24, "share_of_exact_exchange": 0.191, "orbitals_of_the_edges_r2scan": {"valence": {"O 2p": 0.991}, "conduction": {"O 2p": 0.019, "Ti 3d": 0.979}}, "gap_eV": {"r²SCAN": 2.514, "HSE06": 3.638, "dielectric-dependent hybrid": 3.84, "that hybrid with spin–orbit coupling": 3.839}, "structure_before_relaxing_A": {"symbols": ["O", "O", "O", "O", "O", "O", "O", "O", "O", "O", "O", "O", "Hf", "Ti", "Ti", "Ti", "Sr", "Ca", "Sr", "Ca"], "cell": [[5.683, 0.0, 0.0], [0.0, 5.683, 0.0], [0.0, 0.0, 7.6811]], "positions": [[1.278675, 1.562825, -0.192006], [4.120175, 1.278675, 0.192006], [1.562825, 4.404325, -0.192006], [4.404325, 4.120175, 0.192006], [0.284182, 0.0, 1.920275], [2.557318, 2.8415, 1.920275], [1.278675, 1.562825, 4.032556], [4.120175, 1.278675, 3.648544], [1.562825, 4.404325, 4.032556], [4.404325, 4.120175, 3.648544], [-0.284182, 0.0, 5.760825], [3.125682, 2.8415, 5.760825], [0.0, 0.0, 0.0], [2.8415, 2.8415, 0.0], [0.0, 0.0, 3.84055], [2.8415, 2.8415, 3.84055], [2.8415, 0.0, 1.920275], [0.0, 2.8415, 1.920275], [2.8415, 0.0, 5.760825], [0.0, 2.8415, 5.760825]]}, "structure_after_relaxing_A": {"symbols": ["O", "O", "O", "O", "O", "O", "O", "O", "O", "O", "O", "O", "Hf", "Ti", "Ti", "Ti", "Sr", "Ca", "Sr", "Ca"], "cell": [[5.683, 0.0, 0.0], [0.0, 5.683, 0.0], [-0.001688, 0.017457, 7.70067]], "positions": [[1.256541, 1.67099, 7.362692], [4.04481, 1.28172, -0.180268], [1.636502, 4.418737, 7.880938], [4.424771, 4.029468, 0.337978], [0.064684, 0.431115, 1.994101], [2.652263, 2.53139, 1.939809], [1.308131, 1.541839, 4.162392], [4.177769, 1.353391, 4.034046], [1.503543, 4.347067, 3.666624], [4.373181, 4.158618, 3.538278], [5.616628, -0.413657, 5.706569], [3.029049, 3.169068, 5.760862], [-0.0, -0.0, -0.0], [2.8415, 2.8415, -0.0], [-0.000844, 0.008729, 3.850335], [2.840656, 2.850229, 3.850335], [2.930395, -0.011598, 1.969417], [0.170481, 2.858522, 1.998876], [2.750916, 0.029055, 5.731253], [-0.172169, 2.841936, 5.701794]]}}], "superlattice": {"thicknesses_A": {"Sr₀.₅Ca₀.₅Hf₀.₂₅Ti₀.₇₅O₃": 21.2, "Sr₀.₅Pb₀.₅SnO₃": 26.6}, "atoms_held": [1, 3, 6, 8, 11, 14, 17, 20, 23, 26, 29, 31, 34, 36, 39, 42, 45, 48, 51, 53, 56, 59, 63, 66, 70, 73, 76, 79, 82, 85, 89, 92, 95, 98, 102, 105, 108, 111, 115, 118], "structure_before_relaxing_A": {"symbols": ["O", "O", "O", "O", "O", "O", "O", "O", "O", "O", "O", "O", "O", "O", "O", "O", "O", "O", "O", "O", "O", "O", "O", "O", "O", "O", "O", "O", "O", "O", "O", "O", "O", "Hf", "Hf", "Hf", "Ti", "Ti", "Ti", "Ti", "Ti", "Ti", "Ti", "Ti", "Sr", "Sr", "Sr", "Ca", "Ca", "Ca", "Sr", "Sr", "Ca", "Ca", "Ca", "O", "O", "O", "O", "O", "O", "O", "O", "O", "O", "O", "O", "O", "O", "O", "O", "O", "O", "O", "O", "O", "O", "O", "O", "O", "O", "O", "O", "O", "O", "O", "O", "O", "O", "O", "O", "O", "O", "O", "Sn", "Sn", "Sn", "Sn", "Sn", "Sn", "Sn", "Sn", "Sn", "Sn", "Sn", "Sn", "Sn", "Sr", "Sr", "Sr", "Pb", "Pb", "Pb", "Sr", "Sr", "Sr", "Sr", "Pb", "Pb", "Pb"], "cell": [[5.683, 0.0, 0.0], [0.0, 5.683, 0.0], [-0.004642, 0.048007, 47.821382]], "positions": [[1.253587, 1.701539, 47.483404], [1.256541, 1.67099, 7.362692], [1.254853, 1.688447, 15.063362], [4.043122, 1.299177, 7.520402], [4.041434, 1.316634, 15.221072], [1.63819, 4.40128, 0.180268], [1.636502, 4.418737, 7.880938], [1.634814, 4.436194, 15.581608], [4.423083, 4.046925, 8.038648], [4.421395, 4.064382, 15.739318], [0.064684, 0.431115, 1.994101], [0.062996, 0.448572, 9.694771], [0.061308, 0.466029, 17.395441], [2.652263, 2.53139, 1.939809], [2.650575, 2.548847, 9.640479], [2.648887, 2.566304, 17.341149], [1.308131, 1.541839, 4.162392], [1.306443, 1.559296, 11.863062], [1.304755, 1.576753, 19.563732], [4.177769, 1.353391, 4.034046], [4.176081, 1.370848, 11.734716], [4.174393, 1.388305, 19.435386], [1.503543, 4.347067, 3.666624], [1.501855, 4.364524, 11.367294], [1.500167, 4.381981, 19.067964], [4.373181, 4.158618, 3.538278], [4.371493, 4.176075, 11.238948], [4.369805, 4.193532, 18.939618], [5.616628, 5.269343, 5.706569], [5.61494, 5.2868, 13.407239], [3.029049, 3.169068, 5.760862], [3.027361, 3.186525, 13.461532], [3.025673, 3.203982, 21.162202], [0.0, -0.0, -0.0], [5.681312, 0.017457, 7.70067], [5.679624, 0.034914, 15.40134], [2.839812, 2.858957, 7.70067], [2.838124, 2.876414, 15.40134], [5.682156, 0.008729, 3.850335], [5.680468, 0.026186, 11.551005], [5.67878, 0.043643, 19.251675], [2.840656, 2.850229, 3.850335], [2.838968, 2.867686, 11.551005], [2.83728, 2.885143, 19.251675], [2.930395, 5.671402, 1.969417], [2.928707, 5.688859, 9.670087], [2.927019, 0.023316, 17.370757], [0.170481, 2.858522, 1.998876], [0.168793, 2.875979, 9.699546], [0.167105, 2.893436, 17.400216], [2.750916, 0.029055, 5.731253], [2.749228, 0.046512, 13.431923], [5.510831, 2.841936, 5.701794], [5.509143, 2.859393, 13.402464], [5.507455, 2.87685, 21.103134], [1.22842, 1.655583, 22.93026], [1.22842, 1.655583, 31.12858], [1.22842, 1.655583, 39.3269], [4.023572, 1.23873, 23.441067], [4.023572, 1.23873, 31.639387], [4.023572, 1.23873, 39.837707], [4.028214, 1.190723, 0.214645], [1.650144, 4.540284, 23.011777], [1.650144, 4.540284, 31.210097], [1.650144, 4.540284, 39.408417], [4.445296, 4.123431, 23.522584], [4.445296, 4.123431, 31.720904], [4.445296, 4.123431, 39.919224], [4.449938, 4.075424, 0.296162], [0.334219, 0.122655, 25.276002], [0.334219, 0.122655, 33.474322], [0.334219, 0.122655, 41.672642], [2.491196, 2.914237, 25.276002], [2.491196, 2.914237, 33.474322], [2.491196, 2.914237, 41.672642], [1.22842, 1.655583, 27.621745], [1.22842, 1.655583, 35.820065], [1.22842, 1.655583, 44.018385], [4.023572, 1.23873, 27.110937], [4.023572, 1.23873, 35.309257], [4.023572, 1.23873, 43.507577], [1.650144, 4.540284, 27.540227], [1.650144, 4.540284, 35.738547], [1.650144, 4.540284, 43.936867], [4.445296, 4.123431, 27.02942], [4.445296, 4.123431, 35.22774], [4.445296, 4.123431, 43.42606], [5.339497, 5.656359, 21.176842], [5.339497, 5.656359, 29.375162], [5.339497, 5.656359, 37.573482], [5.339497, 5.656359, 45.771802], [3.18252, 2.864777, 29.375162], [3.18252, 2.864777, 37.573482], [3.18252, 2.864777, 45.771802], [5.678358, 0.048007, 23.226422], [5.678358, 0.048007, 31.424742], [5.678358, 0.048007, 39.623062], [2.836858, 2.889507, 23.226422], [2.836858, 2.889507, 31.424742], [2.836858, 2.889507, 39.623062], [2.8415, 2.8415, -0.0], [5.678358, 0.048007, 27.325582], [5.678358, 0.048007, 35.523902], [5.678358, 0.048007, 43.722222], [2.836858, 2.889507, 27.325582], [2.836858, 2.889507, 35.523902], [2.836858, 2.889507, 43.722222], [2.866712, 5.596135, 25.276002], [2.866712, 5.596135, 33.474322], [2.866712, 5.596135, 41.672642], [5.669801, 2.783804, 25.276002], [5.669801, 2.783804, 33.474322], [5.669801, 2.783804, 41.672642], [2.807004, 0.182879, 21.176842], [2.807004, 0.182879, 29.375162], [2.807004, 0.182879, 37.573482], [2.807004, 0.182879, 45.771802], [0.003915, 2.99521, 29.375162], [0.003915, 2.99521, 37.573482], [0.003915, 2.99521, 45.771802]]}, "structure_after_relaxing_A": {"symbols": ["O", "O", "O", "O", "O", "O", "O", "O", "O", "O", "O", "O", "O", "O", "O", "O", "O", "O", "O", "O", "O", "O", "O", "O", "O", "O", "O", "O", "O", "O", "O", "O", "O", "Hf", "Hf", "Hf", "Ti", "Ti", "Ti", "Ti", "Ti", "Ti", "Ti", "Ti", "Sr", "Sr", "Sr", "Ca", "Ca", "Ca", "Sr", "Sr", "Ca", "Ca", "Ca", "O", "O", "O", "O", "O", "O", "O", "O", "O", "O", "O", "O", "O", "O", "O", "O", "O", "O", "O", "O", "O", "O", "O", "O", "O", "O", "O", "O", "O", "O", "O", "O", "O", "O", "O", "O", "O", "O", "O", "Sn", "Sn", "Sn", "Sn", "Sn", "Sn", "Sn", "Sn", "Sn", "Sn", "Sn", "Sn", "Sn", "Sr", "Sr", "Sr", "Pb", "Pb", "Pb", "Sr", "Sr", "Sr", "Sr", "Pb", "Pb", "Pb"], "cell": [[5.683, 0.0, 0.0], [0.0, 5.683, 0.0], [-0.004642, 0.048007, 47.821382]], "positions": [[1.225227, 1.677852, 47.481719], [1.256541, 1.67099, 7.362692], [1.241792, 1.698322, 15.066282], [4.043122, 1.299177, 7.520402], [4.033366, 1.307055, 15.265987], [1.717653, 4.516826, -0.144681], [1.636502, 4.418737, 7.880938], [1.655326, 4.452818, 15.545964], [4.423083, 4.046925, 8.038648], [4.43198, 4.048806, 15.747435], [0.240779, 0.321578, 1.983196], [0.062996, 0.448572, 9.694771], [0.127724, 0.408866, 17.415006], [2.470548, 2.691399, 1.991842], [2.650575, 2.548847, 9.640479], [2.569965, 2.617937, 17.350702], [1.280625, 1.636371, 4.219386], [1.306443, 1.559296, 11.863062], [1.224519, 1.598813, 19.61208], [4.100967, 1.368666, 3.896242], [4.176081, 1.370848, 11.734716], [4.092909, 1.324132, 19.268051], [1.532115, 4.429366, 3.82807], [1.501855, 4.364524, 11.367294], [1.493172, 4.461558, 19.267815], [4.443269, 4.153845, 3.516231], [4.371493, 4.176075, 11.238948], [4.386983, 4.079654, 18.936131], [5.518572, 5.329682, 5.714036], [5.61494, 5.2868, 13.407239], [3.07645, 3.15889, 5.777662], [3.027361, 3.186525, 13.461532], [3.178409, 3.03727, 21.16758], [-0.000103, -0.017924, -0.04876], [5.681312, 0.017457, 7.70067], [5.6861, 0.028247, 15.413949], [2.839812, 2.858957, 7.70067], [2.830507, 2.878658, 15.405111], [5.68083, -0.201508, 3.816374], [5.680468, 0.026186, 11.551005], [5.833348, 0.134619, 19.318714], [2.747368, 2.70931, 3.895721], [2.838968, 2.867686, 11.551005], [3.040395, 2.862687, 19.238367], [2.865564, 5.584654, 1.96492], [2.928707, 5.688859, 9.670087], [2.951888, -0.002119, 17.376226], [0.025315, 2.653142, 2.08414], [0.168793, 2.875979, 9.699546], [0.19975, 2.871651, 17.391888], [2.77249, -0.003519, 5.74436], [2.749228, 0.046512, 13.431923], [5.465066, 2.80321, 5.76679], [5.509143, 2.859393, 13.402464], [5.7092, 3.088256, 21.113877], [1.131582, 1.743561, 22.797597], [1.22842, 1.655583, 31.12858], [1.233339, 1.651416, 39.308527], [3.963453, 1.193009, 23.326696], [4.023572, 1.23873, 31.639387], [4.029357, 1.24162, 39.825686], [4.01424, 1.161826, 0.073753], [1.653858, 4.562849, 23.045444], [1.650144, 4.540284, 31.210097], [1.648992, 4.537041, 39.403473], [4.471177, 4.09256, 23.49612], [4.445296, 4.123431, 31.720904], [4.443596, 4.126369, 39.910787], [4.538856, 3.980736, 0.376672], [0.316445, 0.166719, 25.249381], [0.334219, 0.122655, 33.474322], [0.340475, 0.13421, 41.649844], [2.502183, 2.862432, 25.245997], [2.491196, 2.914237, 33.474322], [2.490433, 2.890881, 41.652386], [1.229921, 1.654007, 27.627722], [1.22842, 1.655583, 35.820065], [1.245675, 1.638491, 44.011029], [4.01363, 1.231006, 27.118534], [4.023572, 1.23873, 35.309257], [4.032622, 1.243189, 43.507233], [1.649274, 4.542205, 27.490263], [1.650144, 4.540284, 35.738547], [1.651672, 4.534847, 43.886185], [4.440435, 4.129083, 27.000707], [4.445296, 4.123431, 35.22774], [4.436201, 4.130474, 43.361476], [5.399791, 5.457949, 21.174777], [5.346351, 5.646473, 29.367631], [5.339497, 5.656359, 37.573482], [5.375305, 5.620981, 45.721951], [3.177309, 2.881175, 29.366626], [3.18252, 2.864777, 37.573482], [3.188861, 2.933544, 45.73743], [5.679794, 0.064652, 23.201931], [5.678358, 0.048007, 31.424742], [5.680174, 0.048636, 39.611309], [2.82073, 2.88604, 23.188416], [2.836858, 2.889507, 31.424742], [2.837474, 2.888116, 39.613634], [2.8664, 2.836719, -0.026719], [5.675704, 0.056337, 27.311087], [5.678358, 0.048007, 35.523902], [5.680838, 0.035973, 43.685162], [2.836055, 2.884697, 27.308779], [2.836858, 2.889507, 35.523902], [2.841916, 2.893074, 43.694346], [2.874781, 5.588139, 25.257142], [2.866712, 5.596135, 33.474322], [2.869187, 5.600972, 41.656278], [5.676281, 2.815606, 25.233274], [5.669801, 2.783804, 33.474322], [5.669538, 2.785244, 41.645829], [2.859439, 0.103118, 21.183585], [2.802996, 0.176616, 29.361529], [2.807004, 0.182879, 37.573482], [2.807422, 0.182112, 45.722908], [0.000633, 2.994249, 29.370597], [0.003915, 2.99521, 37.573482], [0.013009, 2.947223, 45.74267]]}}, "run_times": ["r²SCAN relaxation of a strained layer in the DFT code, 4 runs (20 atoms): 33 to 319 s each on 16 vCPUs (AMD EPYC, Intel Xeon).", "r²SCAN bands and permittivity of a strained layer in the DFT code, 2 runs (20 atoms): 126 to 165 s each on 16 vCPUs (Intel Xeon).", "r²SCAN, HSE06, dielectric-dependent hybrid and spin–orbit levels of a strained layer in the DFT code, 2 runs (20 atoms): 265 to 444 s each on 16 vCPUs (Intel Xeon).", "r²SCAN relaxation of the superlattice (120 atoms): 594 s on 16 vCPUs (Intel Xeon)."]}